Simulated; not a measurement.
{"series": "Al0.67Sc0.33N with n Be on cation sites and n O on anion sites, in a cell of 48 formula units, stress-free", "what_changes": "the number n", "about": "These values are gathered from the members' own records, and the series may have further members that aren't given here. A pair of members is compared in the methods that have both. The methods disagree on it if two put it in opposite orders, each by more than any stated margin, and it's otherwise too close to tell if one is within that margin. Signs are counted likewise. A percentage is null where the mean size is within the margin. Agreement between methods doesn't show that they're right.", "quantities": [{"quantity": "the rock salt phase's energy over the wurtzite phase's, in meV per formula unit", "methods_and_checks": ["DFT, from structures that the learned potential PET-MAD proposed. Each semilocal functional has its own relaxations, and any other method is a single point on those of r²SCAN+rVV10. Rock salt's cations are always quasi-random. The nearest checks against measurements follow, for r²SCAN+rVV10. The dopant's share past which rock salt is lower than wurtzite, against where it first appears in films: 33% off on 4 values (mark 25%). This missed our marks. It's 49% against 35 to 40% in AlScN, 37% against 58% in ZnMgO, and 19% against 30% in AlCrN."], "members": [{"member": "n = 0 (Al32Sc16N48)", "r²SCAN+rVV10": 101.9, "r²SCAN": 147.4, "PBEsol": 26.4, "LDA": 3.3, "HSE06": 109.0}, {"member": "n = 1 (Al31Sc16BeN47O)", "r²SCAN+rVV10": 107.9, "r²SCAN": 152.8, "PBEsol": 34.2, "LDA": 10.5, "HSE06": 116.8}, {"member": "n = 2 (Al30Sc16Be2N46O2)", "r²SCAN+rVV10": 115.0, "r²SCAN": 159.0, "PBEsol": 42.5, "LDA": 19.2, "HSE06": 124.8}, {"member": "n = 4 (Al28Sc16Be4N44O4)", "r²SCAN+rVV10": 108.9, "r²SCAN": 150.9, "PBEsol": 42.4, "LDA": 19.1, "HSE06": 120.2}], "agreement": {"margin": 2.0, "all methods": {"on_each_member's_sign": {"agree": 4, "disagree": 0}, "on_each_pair's_order": {"agree": 4, "disagree": 0, "too_close_to_tell": 2}}, "r²SCAN against r²SCAN+rVV10": {"on_each_member's_sign": {"agree": 4, "disagree": 0}, "on_each_pair's_order": {"agree": 5, "disagree": 0, "too_close_to_tell": 1}, "mean_difference": 44.1, "mean_absolute_difference_as_percent_of_the_mean_size": 40.7, "mean_absolute_difference_in_changes_between_members_as_percent_of_their_mean_size": 28.3}, "PBEsol against r²SCAN+rVV10": {"on_each_member's_sign": {"agree": 4, "disagree": 0}, "on_each_pair's_order": {"agree": 4, "disagree": 0, "too_close_to_tell": 2}, "mean_difference": -72.0, "mean_absolute_difference_as_percent_of_the_mean_size": 66.5, "mean_absolute_difference_in_changes_between_members_as_percent_of_their_mean_size": 70.0}, "LDA against r²SCAN+rVV10": {"on_each_member's_sign": {"agree": 4, "disagree": 0}, "on_each_pair's_order": {"agree": 4, "disagree": 0, "too_close_to_tell": 2}, "mean_difference": -95.4, "mean_absolute_difference_as_percent_of_the_mean_size": 88.0, "mean_absolute_difference_in_changes_between_members_as_percent_of_their_mean_size": 69.5}, "HSE06 against r²SCAN+rVV10": {"on_each_member's_sign": {"agree": 4, "disagree": 0}, "on_each_pair's_order": {"agree": 5, "disagree": 0, "too_close_to_tell": 1}, "mean_difference": 9.27, "mean_absolute_difference_as_percent_of_the_mean_size": 8.6, "mean_absolute_difference_in_changes_between_members_as_percent_of_their_mean_size": 33.5}}}, {"quantity": "the wurtzite phase's gap, in eV", "methods_and_checks": ["DFT, from structures that the learned potential PET-MAD proposed. Each semilocal functional has its own relaxations, and any other method is a single point on those of r²SCAN+rVV10. The gap counts a defect's level. The nearest checks against measurements follow. The HSE06 gap, against AlScN, AlBN, AlYN and ZnMgO films: 12% off on 13 values (mark 10%); the changes are 39% off; 7 of 8 go the right way. This missed our marks."], "members": [{"member": "n = 0 (Al32Sc16N48)", "r²SCAN+rVV10": 3.7, "r²SCAN": 3.75, "PBEsol": 3.19, "LDA": 3.14, "HSE06": 4.58}, {"member": "n = 1 (Al31Sc16BeN47O)", "r²SCAN+rVV10": 3.7, "r²SCAN": 3.74, "PBEsol": 3.18, "LDA": 3.12, "HSE06": 4.57}, {"member": "n = 2 (Al30Sc16Be2N46O2)", "r²SCAN+rVV10": 3.65, "r²SCAN": 3.69, "PBEsol": 3.14, "LDA": 3.08, "HSE06": 4.55}, {"member": "n = 4 (Al28Sc16Be4N44O4)", "r²SCAN+rVV10": 3.35, "r²SCAN": 3.38, "PBEsol": 2.87, "LDA": 2.83, "HSE06": 4.22}], "agreement": {"margin": 0.03, "all methods": {"on_each_member's_sign": {"agree": 4, "disagree": 0}, "on_each_pair's_order": {"agree": 3, "disagree": 0, "too_close_to_tell": 3}}, "r²SCAN against r²SCAN+rVV10": {"on_each_member's_sign": {"agree": 4, "disagree": 0}, "on_each_pair's_order": {"agree": 5, "disagree": 0, "too_close_to_tell": 1}, "mean_difference": 0.04, "mean_absolute_difference_as_percent_of_the_mean_size": 1.1, "mean_absolute_difference_in_changes_between_members_as_percent_of_their_mean_size": 5.5}, "PBEsol against r²SCAN+rVV10": {"on_each_member's_sign": {"agree": 4, "disagree": 0}, "on_each_pair's_order": {"agree": 5, "disagree": 0, "too_close_to_tell": 1}, "mean_difference": -0.505, "mean_absolute_difference_as_percent_of_the_mean_size": 14.0, "mean_absolute_difference_in_changes_between_members_as_percent_of_their_mean_size": 10.9}, "LDA against r²SCAN+rVV10": {"on_each_member's_sign": {"agree": 4, "disagree": 0}, "on_each_pair's_order": {"agree": 5, "disagree": 0, "too_close_to_tell": 1}, "mean_difference": -0.557, "mean_absolute_difference_as_percent_of_the_mean_size": 15.5, "mean_absolute_difference_in_changes_between_members_as_percent_of_their_mean_size": 17.3}, "HSE06 against r²SCAN+rVV10": {"on_each_member's_sign": {"agree": 4, "disagree": 0}, "on_each_pair's_order": {"agree": 3, "disagree": 0, "too_close_to_tell": 3}, "mean_difference": 0.88, "mean_absolute_difference_as_percent_of_the_mean_size": 24.4, "mean_absolute_difference_in_changes_between_members_as_percent_of_their_mean_size": 9.1}}}, {"quantity": "the barrier to uniform reversal by the layered hexagonal structure, in meV per formula unit", "methods_and_checks": ["DFT, from structures that the learned potential PET-MAD proposed. Each semilocal functional has its own relaxations, and any other method is a single point on those of r²SCAN+rVV10. A barrier is its top over the starting state, so it leaves out the larger climb from any lower structure on the way. Barriers have no measured values. The nearest checks against measurements follow, for r²SCAN+rVV10. The steepest slope of a uniform reversal's energy against its polarisation, in stress-free cells, against alloy films' coercive fields: 4.0 times as large on 9 values (mark 50%). This missed our marks. In clamped AlScN it's 6 times. Films switch by nuclei and moving walls. That slope's relative changes, against those of coercive fields: the changes are 39% off; 12 of 14 go the right way. This met our marks."], "members": [{"member": "n = 0 (Al32Sc16N48)", "r²SCAN+rVV10": 81.8, "r²SCAN": 91.2, "PBEsol": 52.7, "LDA": 46.0, "HSE06": 80.3}, {"member": "n = 1 (Al31Sc16BeN47O)", "r²SCAN+rVV10": 87.0, "r²SCAN": 96.4, "PBEsol": 57.6, "LDA": 50.6, "HSE06": 86.2}, {"member": "n = 2 (Al30Sc16Be2N46O2)", "r²SCAN+rVV10": 91.3, "r²SCAN": 101.1, "PBEsol": 59.8, "LDA": 52.2, "HSE06": 90.9}, {"member": "n = 4 (Al28Sc16Be4N44O4)", "r²SCAN+rVV10": 90.9, "r²SCAN": 101.1, "PBEsol": 58.4, "LDA": 50.5, "HSE06": 92.6}], "agreement": {"margin": 2.0, "all methods": {"on_each_member's_sign": {"agree": 4, "disagree": 0}, "on_each_pair's_order": {"agree": 3, "disagree": 0, "too_close_to_tell": 3}}, "r²SCAN against r²SCAN+rVV10": {"on_each_member's_sign": {"agree": 4, "disagree": 0}, "on_each_pair's_order": {"agree": 5, "disagree": 0, "too_close_to_tell": 1}, "mean_difference": 9.7, "mean_absolute_difference_as_percent_of_the_mean_size": 11.1, "mean_absolute_difference_in_changes_between_members_as_percent_of_their_mean_size": 8.6}, "PBEsol against r²SCAN+rVV10": {"on_each_member's_sign": {"agree": 4, "disagree": 0}, "on_each_pair's_order": {"agree": 4, "disagree": 0, "too_close_to_tell": 2}, "mean_difference": -30.6, "mean_absolute_difference_as_percent_of_the_mean_size": 34.9, "mean_absolute_difference_in_changes_between_members_as_percent_of_their_mean_size": 38.0}, "LDA against r²SCAN+rVV10": {"on_each_member's_sign": {"agree": 4, "disagree": 0}, "on_each_pair's_order": {"agree": 3, "disagree": 0, "too_close_to_tell": 3}, "mean_difference": -37.9, "mean_absolute_difference_as_percent_of_the_mean_size": 43.2, "mean_absolute_difference_in_changes_between_members_as_percent_of_their_mean_size": 50.9}, "HSE06 against r²SCAN+rVV10": {"on_each_member's_sign": {"agree": 4, "disagree": 0}, "on_each_pair's_order": {"agree": 5, "disagree": 0, "too_close_to_tell": 1}, "mean_difference": -0.25, "mean_absolute_difference_as_percent_of_the_mean_size": 1.3, "mean_absolute_difference_in_changes_between_members_as_percent_of_their_mean_size": 30.9}}}, {"quantity": "the barrier on the lowest free path found, in meV per formula unit", "methods_and_checks": ["DFT, from structures that the learned potential PET-MAD proposed. Each semilocal functional has its own relaxations, and any other method is a single point on those of r²SCAN+rVV10. A barrier is its top over the starting state, so it leaves out the larger climb from any lower structure on the way. On a free path the rows of atoms needn't reverse in step, so its barrier depends on the cell's size. The main method is r²SCAN+rVV10. The other methods have only the saddle that is highest in the main one. Barriers have no measured values. The nearest checks against measurements follow, for r²SCAN+rVV10. The steepest slope of a uniform reversal's energy against its polarisation, in stress-free cells, against alloy films' coercive fields: 4.0 times as large on 9 values (mark 50%). This missed our marks. In clamped AlScN it's 6 times. Films switch by nuclei and moving walls. That slope's relative changes, against those of coercive fields: the changes are 39% off; 12 of 14 go the right way. This met our marks."], "members": [{"member": "n = 0 (Al32Sc16N48)", "r²SCAN+rVV10": 60.0, "r²SCAN": 58.1, "PBEsol": 56.9, "HSE06": 56.9}, {"member": "n = 1 (Al31Sc16BeN47O)", "r²SCAN+rVV10": 63.9, "r²SCAN": 62.8, "PBEsol": 59.1, "HSE06": 61.7}, {"member": "n = 2 (Al30Sc16Be2N46O2)", "r²SCAN+rVV10": 57.5, "r²SCAN": 54.6, "PBEsol": 55.0, "LDA": 55.2, "HSE06": 53.1}, {"member": "n = 4 (Al28Sc16Be4N44O4)", "r²SCAN+rVV10": 48.9, "r²SCAN": 48.7, "PBEsol": 43.2, "LDA": 41.9, "HSE06": 47.0}]}, {"quantity": "the polarisation that reverses by the layered hexagonal structure, in μC/cm²", "methods_and_checks": ["DFT, from structures that the learned potential PET-MAD proposed. Each semilocal functional has its own relaxations, and any other method is a single point on those of r²SCAN+rVV10. The nearest checks against measurements follow, for r²SCAN+rVV10. The polarisation, against the remanent one of AlScN, AlBN, AlYN, AlGdN, GaScN and ZnMgO films: 7% off on 15 values (mark 10%); the changes are 37% off; 6 of 6 go the right way. This met our marks."], "members": [{"member": "n = 0 (Al32Sc16N48)", "r²SCAN+rVV10": 110.5, "r²SCAN": 111.3, "PBEsol": 108.4, "LDA": 108.6}, {"member": "n = 1 (Al31Sc16BeN47O)", "r²SCAN+rVV10": 109.9, "r²SCAN": 110.7, "PBEsol": 107.9, "LDA": 108.0}, {"member": "n = 2 (Al30Sc16Be2N46O2)", "r²SCAN+rVV10": 108.8, "r²SCAN": 109.6, "PBEsol": 106.6, "LDA": 106.5}, {"member": "n = 4 (Al28Sc16Be4N44O4)", "r²SCAN+rVV10": 103.4, "r²SCAN": 104.4, "PBEsol": 100.8, "LDA": 100.4}], "agreement": {"margin": 0.3, "all methods": {"on_each_member's_sign": {"agree": 4, "disagree": 0}, "on_each_pair's_order": {"agree": 6, "disagree": 0}}, "r²SCAN against r²SCAN+rVV10": {"on_each_member's_sign": {"agree": 4, "disagree": 0}, "on_each_pair's_order": {"agree": 6, "disagree": 0}, "mean_difference": 0.85, "mean_absolute_difference_as_percent_of_the_mean_size": 0.8, "mean_absolute_difference_in_changes_between_members_as_percent_of_their_mean_size": 2.7}, "PBEsol against r²SCAN+rVV10": {"on_each_member's_sign": {"agree": 4, "disagree": 0}, "on_each_pair's_order": {"agree": 6, "disagree": 0}, "mean_difference": -2.23, "mean_absolute_difference_as_percent_of_the_mean_size": 2.1, "mean_absolute_difference_in_changes_between_members_as_percent_of_their_mean_size": 8.5}, "LDA against r²SCAN+rVV10": {"on_each_member's_sign": {"agree": 4, "disagree": 0}, "on_each_pair's_order": {"agree": 6, "disagree": 0}, "mean_difference": -2.28, "mean_absolute_difference_as_percent_of_the_mean_size": 2.1, "mean_absolute_difference_in_changes_between_members_as_percent_of_their_mean_size": 16.5}}}]}